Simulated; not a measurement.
{"formula": "ZnS", "space_group": "P6_3mc", "property": "the elastic constants, and the bulk, shear and Young's moduli", "method": {"name": "small strains, starting from the crystal as relaxed in revTPSS", "program": "VASP 6.6.1", "run_in": "revTPSS", "as_run": ["VASP strained the relaxed crystal, in revTPSS."], "in_general": "The cell is strained slightly along each independent direction, its atoms are relaxed, and the elastic constants are read from the stresses, in the ground state's own method and magnetic order. The moduli are Hill's means for a dense polycrystal at 0 K. They say how a perfect crystal gives at first, and nothing of when it yields or breaks. Our DFT code, VASP or ABINIT gives the forces and stresses, and our own scripts fit the constants to them. Outside our DFT code they also relax the atoms, and they correct VASP's stress for its cutoff."}, "notes": ["VASP strained the relaxed crystal, in revTPSS."], "structure": {"cell": {"a": 3.825, "c": 6.259}, "sites": [["Zn", "2b", "1/3", "2/3", 0], ["S", "2b", "1/3", "2/3", 0.3748]], "relaxed_in": "revTPSS", "starting_structure": "a measured one from the Crystallography Open Database"}, "values": {"bulk_modulus_in_GPa": 72, "shear_modulus_in_GPa": 31, "Young's_modulus_in_GPa": 81}, "notes_on_the_results": {"notes": ["Elastic constants in GPa (atoms relaxed under strains of about 1%, x along a and y in the plane of a and b): C₁₁ = 115, C₁₂ = 55.3, C₁₃ = 43.7, C₃₃ = 137, C₄₄ = 25.9.", "A polycrystal, by Hill's mean: bulk modulus 72.5 GPa, shear modulus 30.7 GPa, Young's modulus 80.7 GPa, Poisson's ratio 0.31."]}, "run_times": {"this_calculation": ["The learned potential PET-OMat, finite-difference Hessian to precondition DFT's relaxation, 4 runs (4 atoms): 8 to 9 s each on 4 vCPUs (AMD EPYC), summing to 33 s.", "VASP, revTPSS relaxation in a fixed cell for the elastic constants, 2 runs (4 atoms, 320 k-points): 1.8 min (2 steps) and 2.1 min (3 steps) on 4 vCPUs (AMD EPYC).", "VASP, revTPSS relaxation in a fixed cell for the elastic constants, 2 runs (4 atoms, 320 k-points, 3 steps): 1.8 to 2.0 min each on 16 vCPUs.", "Together these used 79 vCPU-minutes."]}}